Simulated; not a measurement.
{"formula": "RuGe", "space_group": "P2_13", "property": "relaxed structure and ground state", "method": {"name": "PBE", "program": "dft", "in_general": "The crystal is relaxed with density functional theory in a plane-wave PAW code, using PBE, a GGA functional, with spin. DFT starts from a learned potential's guess (PET-MAD or PET-OMat) where that lies near the starting structure, and from the starting structure too where the guess goes far. A few collinear magnetic orders are tried wherever a moment survives, and the relaxation keeps the starting symmetry unless such an order lowers it. All this is at 0 K, for perfectly ordered crystals, without zero-point energy, spin–orbit coupling, a Hubbard U or long-range dispersion forces."}, "structure": {"cell": {"a": 4.892}, "sites": [["Ru", "4a", 0.3722, 0.3722, 0.3722], ["Ge", "4a", 0.6636, 0.6636, 0.6636]], "relaxed_in": "PBE", "starting_structure": "a calculated one from the Materials Project", "before_relaxation": {"space_group": "P2_13", "cell": {"a": 4.857}, "sites": [["Ru", "4a", 0.3725, 0.3725, 0.3725], ["Ge", "4a", 0.664, 0.664, 0.664]]}}, "values": {"volume_Å3_per_atom": 14.63, "density_g_per_cm3": 9.86, "formation_energy_eV_per_atom": -0.261, "band_gap_eV": 0.13, "least_direct_gap_eV": 0.23, "magnetic_order": "none"}, "notes_on_the_results": {"notes": ["Relaxed RuGe: space group P2_13, 8 atoms in the primitive cell, 14.63 Å³ per atom, 9.86 g/cm³", "Neighbours: Ru has 7 Ge (1 at 2.47, 3 at 2.50 and 3 at 2.82 Å) and 6 Ru at 3.00 Å. Ge has 7 Ru (1 at 2.47, 3 at 2.50 and 3 at 2.82 Å). The shortest Ge–Ge distance is 3.04 Å.", "Formation energy: −0.261 eV per atom, from hcp Ru (space group P6_3/mmc) and Ge (space group Fd-3m).", "Magnetism: no moments survive from a start with parallel spins.", "Band gap (PBE): 0.13 eV, indirect, from a point near k = (0.21, 0, 0) to a point near k = (0.27, 0.23, 0). The least direct gap is 0.23 eV, at a point near k = (0.3, 0.16, 0). Here k is in the reciprocal axes of the conventional cell."]}, "run_times": {"this_calculation": ["PBE single point, 4 runs (8 atoms): from 4 s (5×5×5 k-mesh, light settings) to 9 s (5×5×5 k-mesh, spin-polarised, light settings) on 4 vCPUs, summing to 23 s.", "PBE relaxation (8 atoms, 250 k-points, 5 steps): 7 s on 4 vCPUs (AMD EPYC).", "PBE single point with band energies, 3 runs (8 atoms, 250 k-points): from 5 s (bands at 27 k-points) to 8 s (bands at 71 k-points) on 4 vCPUs (AMD EPYC), summing to 19 s.", "Together these used 3.3 vCPU-minutes."]}}